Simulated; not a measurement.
{"formula": "Ta2Pd3Se8", "space_group": "Pbam", "property": "electric field gradients and quadrupole couplings", "method": {"name": "r²SCAN", "program": "dft", "known_error": "In our tests on 74 crystals, 83 quadrupole couplings of various elements lay typically 10% from the measured ones, and within 25% four times in five, though small ones can be far off."}, "notes": ["The gradients are for atoms at rest. Vzz is the tensor's principal value of largest size. A coupling is the size of eQVzz/h, for the isotope's tabulated quadrupole moment Q (Stone, IAEA, INDC(NDS)-0833, 2021). A site's number counts its element's sites in the structure's order.", "Spin–orbit coupling is left out, which can move the gradients at and beside Ta. In our tests it moved some heavy elements' by next to nothing, and Bi's in Bi₂Se₃ by over half."], "caution": "Some of these results are doubtful; see the notes after them.", "structure": {"cell": {"a": 11.053, "b": 15.456, "c": 3.583}, "sites": [["Pd", "2a", 0, 0, 0], ["Pd", "4g", 0.1406, 0.2782, 0], ["Ta", "4h", 0.2007, 0.8769, 0.5], ["Se", "4g", 0.0322, 0.8434, 0], ["Se", "4g", 0.2223, 0.9996, 0], ["Se", "4h", 0.0679, 0.3759, 0.5], ["Se", "4h", 0.2334, 0.7134, 0.5]], "relaxed_in": "r²SCAN", "starting_structure": "a calculated one from the Materials Project"}, "values": {"sites": {"Pd1": {"Vzz_1e21_V_per_m2": null}, "Pd2": {"Vzz_1e21_V_per_m2": null}, "Ta": {"Vzz_1e21_V_per_m2": -17.3, "asymmetry": 0.34, "Vzz_axis": "at 44° to its shortest bond (to Se)", "isotope": "181Ta", "quadrupole_coupling_size_MHz": 1329, "highest_NQR_line_MHz": 281}, "Se1": {"Vzz_1e21_V_per_m2": 9.64, "asymmetry": 0.6}, "Se2": {"Vzz_1e21_V_per_m2": 12.4, "asymmetry": 0.32}, "Se3": {"Vzz_1e21_V_per_m2": -14.5, "asymmetry": 0.39}, "Se4": {"Vzz_1e21_V_per_m2": -15.9, "asymmetry": 0.27}}}, "ground_state": {"method": "r²SCAN", "program": "dft", "energy_above_hull_meV_per_atom": 0, "magnetic_order": "none"}, "notes_on_the_results": {"notes": ["In 10²¹ V/m², Vzz comes out as −3.78 (asymmetry 0.76) at Pd1 and +5.3 (asymmetry 0.21) at Pd2. That isn't given as a value, since it's what is left of large parts that cancel, on which our codes have disagreed.", "By Löwdin's projections, Ta's d orbitals hold 3.76 electrons, and dxy + dx²−y² − (dxz + dyz)/2 − dz² is −0.05, with z along the axis of Vzz. These counts move charge from anions to cations, so they compare only between sites with like neighbours, and to about 0.03 electron. A positive imbalance makes Vzz more positive, but uneven p orbitals, which aren't counted, often outweigh it.", "The remaining notes are on the crystal's structure and ground state.", "At its size, the gap in r²SCAN is typically 20 to 40% too narrow, by our tests, and can be under half the real one."]}, "run_times": {"this_property": ["r²SCAN single point with electric field gradients (26 atoms, 72 k-points): 23 s on 16 vCPUs (AMD EPYC).", "r²SCAN single point (26 atoms, 72 k-points): 36 s on 16 vCPUs (AMD EPYC).", "Together these used 16 vCPU-minutes."]}}